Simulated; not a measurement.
{"formula": "LaAuAs", "space_group": "P6_3/mmc", "property": "optical response and colour of a metal", "method": {"name": "r²SCAN", "program": "dft", "known_error": "In our tests on 21 metals, its reflectance near 633 nm missed the measured one by 4 percentage points in the median, but by 19 to 28 in copper, TiN and AuAl₂, and in an earlier test by 38 in VN."}, "notes": ["The spectrum is that of independent particles, without local fields or spin–orbit coupling. The free electrons' damping isn't calculated, but taken as 0.1 eV. The transitions between bands are smeared by 0.1 eV, and their lifetimes, which would smooth peaks and dips, are left out.", "A reflectance is a flat surface's at normal incidence, and the colour is that of its mirror reflection in daylight. They and ε are means over polarisations. The film is free-standing and has that mean ε, and the sunlight is AM1.5G. The sphere is far smaller than the wavelength, and a value for a range is a mean over photon energy. The dip is the lowest clear local minimum from 390 to 750 nm, and its place is only rough.", "r²SCAN puts the filled d bands of Au too high, so any transitions from them begin too low, in a true metal by some tenths of an eV. r²SCAN misplaces the f levels of La, so the transitions from or to them are unreliable."], "caution": "Some of these results are doubtful; see the notes after them.", "structure": {"cell": {"a": 4.488, "c": 16.602}, "sites": [["La", "2a", 0, 0, 0], ["La", "2b", 0, 0, 0.25], ["Au", "4f", "1/3", "2/3", 0.1527], ["As", "4f", "1/3", "2/3", 0.6081]], "relaxed_in": "r²SCAN", "starting_structure": "a calculated one from the Alexandria database"}, "values": {"unscreened_plasma_energy_of_free_electrons_eV": null, "polarisation_of_plasmon_and_onset": "none, as they are those of the mean ε", "lowest_plasmon_eV": null, "interband_onset_eV": null, "reflectance_percent": {"450 nm": 46, "550 nm": 39, "633 nm": 47, "650 nm": 50}, "permittivity_at_633_nm": {"ε1": 6.4, "ε2": 13}, "dip_in_reflectance": {"wavelength_nm": 560, "reflectance_percent": 39}, "interband_ε2": {"0.5 eV": 17, "0.75 eV": 14, "1 eV": 16, "1.25 eV": 20, "1.5 eV": 24, "2 eV": 13, "3 eV": 15, "5 eV": 9.6}, "colour_CIELAB": {"L*": 70, "a*": 6, "b*": -5, "C*": 8}, "sunlight_absorbed_by_an_opaque_piece_percent": 53, "daylight_through_a_10_nm_film_percent": 31, "width_of_hyperbolic_range_eV": 0.0, "absorption_of_a_small_sphere_in_water_um2_per_um3": {"400 to 700 nm": 13, "700 to 1350 nm": 3.7}, "mean_interband_ε2_from_800_to_2500_nm": 18}, "ground_state": {"method": "r²SCAN", "program": "dft", "energy_above_hull_meV_per_atom": 75, "magnetic_order": "none"}, "notes_on_the_results": {"notes": ["In this method it is a semimetal, whose few free carriers depend on how the Fermi level is smeared. Their plasma energy comes out about 1.1 eV (1.2 across c and 0.8 along c), which is too rough to count as a value, and the plasmon gets none either.", "Up to 8 eV, the mean ε₂ of the transitions between bands has local peaks of 24 at 1.5 eV and 18 at 2.8 eV. It is already over 1 at 0.3 eV, the lowest energy that is looked at, so no onset is given.", "At 633 nm, by axis, ε is 11 + 17i across c and −3.5 + 6.5i along c. Depending on the polarisation, it reflects 46% across c and 50% along c, a contrast of 5 points by the unrounded values.", "Between 0.5 and 5 eV, a small sphere of it in water absorbs with its most prominent peak at 1.99 eV, where its cross-section for each volume is 16 μm² per μm³ and ε is −2.4 + 6.2i for the polarisation that absorbs most. By 5 eV that cross-section has risen further, to 48. The sphere's plasmon needs ε₁ near −3.5 and a small ε₂.", "From 3.19 eV to 4.29 eV, ε₁ is negative for one polarisation and positive for another, and that is the widest of several such stretches. But to count as hyperbolic it has to be larger in size than ε₂ in both, and no such range is 0.05 eV wide. Within that stretch it comes nearest at 3.80 eV, where ε is −1.1 + 11i across c and 4.0 + 9.4i along c."]}, "run_times": {"this_property": ["r²SCAN single point with independent-particle optics (12 atoms, 300 k-points, 220 bands, k·p interpolation between the k-points): 3.4 min on 4 vCPUs (Intel Xeon)."]}}